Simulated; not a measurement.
{"formula": "NaTl4F12", "space_group": "I4/mmm", "property": "relaxed structure and formation energy", "method": {"name": "r²SCAN", "program": "our DFT code", "known_error": "On oxides and halides in our tests, it missed measured formation enthalpies by 0.07 eV per atom and volumes by 1% on average. Its competing phases and elements may have used any of our builds. Put on one zero, their energies agreed within 0.13 meV per atom in nine of ten, but about one magnetic run in fifty ended in another state."}, "notes": ["A learned potential took the relaxation's first steps, and DFT finished it. No distortion of lower symmetry was looked for, except any that an order of spins or orbitals brings, so the crystal may be unstable against one.", "The values with spin–orbit coupling rest on a further run, with no atom moved. All the others leave it out. In our tests on six compounds, our DFT code and VASP differed by 0.01 eV per atom on average in the coupling's effect on the formation energy.", "The hull is built from a list of measured and predicted phases of these elements, in the same method. Most of those were relaxed by a learned potential and then loosely by DFT, which in a few left the potential's cell as it was.", "Without spin–orbit coupling, which lowers free atoms of Tl, Pb, Bi and Po, the cohesive energy is too high.", "The states at the Fermi level are averaged over about 0.1 eV.", "A label such as F1 counts that element's sites, in the structure's order.", "The formation energy is relative to bcc Na, hcp Tl and F₂ molecules.", "Our list of phases has no other structure of this formula, so none was compared."], "caution": "Some of these results are doubtful; see the notes after them.", "values": {"formation_energy_eV_per_atom": -2.072, "energy_above_hull_meV_per_atom": 73, "cohesive_energy_eV_per_atom": 3.25, "band_gap_eV": 0.0, "states_at_fermi_level_per_eV_per_atom": 0.08, "unenhanced_sommerfeld_coefficient_mJ_per_K2_per_mol_of_atoms": 0.18, "density_g_per_cm3": 5.89, "volume_Å3_per_atom": 17.73, "magnetic_order": "none", "formation_energy_with_spin_orbit_eV_per_atom": -2.038, "band_gap_with_spin_orbit_eV": 0.0, "states_at_fermi_level_with_spin_orbit_per_eV_per_atom": 0.08, "dimensions_of_bonding": 3, "is_polar": false, "nearest_neighbours_Å": {"Tl–F": 2.18, "Na–F": 2.5}, "neighbours": {"Na": "8 F at 2.50 Å [NaF₈ cube]", "Tl": "6 F (2 at 2.18 and 4 at 2.22 Å) [TlF₆ octahedron, angles 80 to 100°]", "F1": "2 Tl at 2.18 Å (144° apart)", "F2": "2 Tl at 2.22 Å (148° apart) and 1 Na at 2.50 Å"}, "shortest_distances_of_other_pairs_Å": {"Na–Tl": 3.66}, "lowest_mixture_of_other_formulas": [{"formula": "Tl2F5", "space_group": "P6_3mc", "share_of_atoms": 0.412, "formation_energy_eV_per_atom": -2.025, "structure_is_by_analogy": true}, {"formula": "NaTlF4", "space_group": "P4/mmm", "share_of_atoms": 0.353, "formation_energy_eV_per_atom": -2.377, "structure_is_by_analogy": true}, {"formula": "TlF3", "space_group": "Pnma", "share_of_atoms": 0.235, "formation_energy_eV_per_atom": -2.006, "structure_is_from": "the Materials Project"}], "energy_above_that_mixture_meV_per_atom": 73}, "structure": {"cell": {"a": 8.521, "c": 8.304}, "sites": [["Na", "2a", 0, 0, 0], ["Tl", "8f", 0.25, 0.25, 0.25], ["F", "8h", 0.3055, 0.3055, 0], ["F", "16n", 0, 0.2366, 0.1775]], "relaxed_in": "r²SCAN", "before_relaxation": {"source": "a calculated one from the Alexandria database", "space_group": "I4/mmm", "cell": {"a": 8.646, "c": 8.428}, "sites": [["Na", "2a", 0, 0, 0], ["Tl", "8f", 0.25, 0.25, 0.25], ["F", "8h", 0.3053, 0.3053, 0], ["F", "16n", 0, 0.2372, 0.1784]]}}, "notes_on_the_results": {"notes": ["Through its 8 F, Na shares edges with 8 Tl. Through its 6 F, Tl shares edges with 2 Na, and corners with 6 Tl (Tl–F–Tl 144 to 148°).", "The relaxed crystal is itself among the listed phases, one from Alexandria.", "No moments survive from a start with parallel spins.", "Its Fermi level lies about 1.4 eV above a gap of about 1.9 eV, with 1 electron between them for every 17 atoms.", "In our runs, under 1% of the halogen-rich crystals that began from a measured structure were metals without moments. So the real crystal may distort, split its valences or take moments, and have a gap, though HSE06 seldom opened one in such a metal's own structure."]}, "run_times": {"relaxation_and_ground_state": ["The learned potential PET-MAD, first guess at the structure, which DFT may not use (17 atoms): 14 s on 4 vCPUs (AMD EPYC).", "Our DFT code, r²SCAN single point, 3 runs (17 atoms): from 22 s (5×5×5 k-mesh, light settings) to 62 s (32 k-points, spin-polarised) on 4 vCPUs (Intel Xeon), summing to 2.0 min.", "Our DFT code, r²SCAN single point (17 atoms, 7×7×7 k-mesh): 13 s on 16 vCPUs (Intel Xeon).", "Our DFT code, r²SCAN relaxation (17 atoms, 5×5×5 k-mesh, 6 steps): 8 s on 16 vCPUs (Intel Xeon).", "Our DFT code, r²SCAN single point with band energies (17 atoms, 192 k-points, bands at 95 k-points): 24 s on 16 vCPUs (Intel Xeon).", "Our DFT code, r²SCAN single point with density of states (17 atoms, 4×4×4 k-mesh, 8×8×8 k-mesh for the density of states): 11 s on 16 vCPUs (Intel Xeon).", "Our DFT code, r²SCAN+SOC single point with density of states (17 atoms, 4×4×4 k-mesh, 8×8×8 k-mesh for the density of states): 39 s on 16 vCPUs (Intel Xeon).", "Together these used 34 vCPU-minutes."]}}